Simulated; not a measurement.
{"formula": "Ra2YAg5S6", "space_group": "C2/m", "property": "relaxed structure and formation energy", "method": {"name": "r²SCAN", "program": "dft", "known_error": "On compounds other than oxides and halides in our tests, it missed measured formation enthalpies by 0.06 eV per atom and volumes by 1.6% on average."}, "notes": ["A learned potential took the relaxation's first steps, and DFT finished it. No distortion of lower symmetry was looked for, except any that an order of spins or orbitals brings, so the crystal may be unstable against one.", "The values with spin–orbit coupling rest on a further run, with no atom moved. All the others leave it out.", "The hull is built from a list of measured and predicted phases of these elements, in the same method. Most of those were relaxed by a learned potential and then loosely by DFT, which in a few left the potential's cell as it was.", "In our tests the cohesive energies of 22 transition metals missed by 0.4 eV per atom on average, and a compound carries its elements' errors in proportion.", "A label such as Ag1 counts that element's sites, in the structure's order.", "Our list of phases has no other structure of this formula, so none was compared.", "Nearly all the compounds of Ra from which the hull is built are copies of like elements' compounds, so a missing competing phase is likelier than usual.", "Radium has no stable isotope, so this crystal is radioactive.", "r²SCAN puts Cu's and Ag's filled d levels too high, so such a compound's gap is typically 0.6 to 1.1 eV too narrow, and can close."], "structure": {"cell": {"a": 14.142, "b": 4.248, "c": 11.213, "beta": 94.31}, "sites": [["Ag", "2a", 0, 0, 0], ["Ag", "4i", 0.0217, 0, 0.2519], ["Ag", "4i", 0.3615, 0, 0.0426], ["Ra", "4i", 0.252, 0, 0.7081], ["Y", "2d", 0, 0.5, 0.5], ["S", "4i", 0.1231, 0, 0.4532], ["S", "4i", 0.1584, 0, 0.0925], ["S", "4i", 0.419, 0, 0.2663]], "relaxed_in": "r²SCAN", "before_relaxation": {"source": "a guess, made by putting other elements into another crystal's structure, with its cell estimated from like compounds, by learned potentials and a fit to DFT's volumes", "space_group": "C2/m", "cell": {"a": 14.157, "b": 4.25, "c": 11.335, "beta": 95.12}, "sites": [["Ag", "2a", 0, 0, 0], ["Ag", "4i", 0.0248, 0, 0.2484], ["Ag", "4i", 0.3588, 0, 0.0421], ["Ra", "4i", 0.2481, 0, 0.7048], ["Y", "2d", 0, 0.5, 0.5], ["S", "4i", 0.1214, 0, 0.4555], ["S", "4i", 0.1601, 0, 0.0928], ["S", "4i", 0.4231, 0, 0.2648]]}}, "values": {"formation_energy_eV_per_atom": -1.203, "energy_above_hull_meV_per_atom": 0, "cohesive_energy_eV_per_atom": 4.0, "band_gap_eV": 1.72, "gap_is_direct": true, "least_direct_gap_eV": 1.72, "density_g_per_cm3": 6.29, "volume_Å3_per_atom": 23.99, "magnetic_order": "none", "formation_energy_with_spin_orbit_eV_per_atom": -1.202, "band_gap_with_spin_orbit_eV": 1.71, "least_direct_gap_with_spin_orbit_eV": 1.72, "dimensions_of_bonding": 3, "is_polar": false, "nearest_neighbours_Å": {"Ag–S": 2.4, "Y–S": 2.78, "Ra–S": 3.25}, "neighbours": {"Ag1": "2 S at 2.40 Å (180° apart) and 6 Ag (2 at 2.82 and 4 at 2.95 Å)", "Ag2": "4 S (1 at 2.58, 2 at 2.59 and 1 at 2.73 Å) and 1 Ag at 2.82 Å [AgS₄, with angles of 101, 103, 110 and 118°]", "Ag3": "4 S (1 at 2.58, 2 at 2.61 and 1 at 2.97 Å) and 2 Ag at 2.95 Å [AgS₄, with angles of 93, 109 and 125°]", "Ra": "7 S (2 at 3.25, 3 at 3.27 and 2 at 3.37 Å)", "Y": "6 S (2 at 2.78 and 4 at 2.82 Å) [YS₆ octahedron, angles 82 to 98°]", "S1": "1 Ag at 2.58 Å, 2 Y at 2.82 Å and 3 Ra (1 at 3.27 and 2 at 3.37 Å)", "S2": "5 Ag at 2.40 to 2.97 Å and 2 Ra at 3.27 Å", "S3": "3 Ag (1 at 2.58 and 2 at 2.59 Å), 1 Y at 2.78 Å and 2 Ra at 3.25 Å"}, "shortest_distances_of_other_pairs_Å": {"Ag–Y": 3.53, "Ag–Ra": 3.84}, "lowest_mixture_of_other_formulas": [{"formula": "RaAg2S2", "space_group": "I4_1/amd", "share_of_atoms": 0.417, "formation_energy_eV_per_atom": -1.015, "structure_is_by_analogy": true}, {"formula": "RaAg8S5", "space_group": "P2_1/m", "share_of_atoms": 0.333, "formation_energy_eV_per_atom": -0.46, "structure_is_by_analogy": true}, {"formula": "RaY2S4", "space_group": "Pnma", "share_of_atoms": 0.25, "formation_energy_eV_per_atom": -2.445, "structure_is_by_analogy": true}], "energy_above_that_mixture_meV_per_atom": -16}, "notes_on_the_results": {"notes": ["Through its 2 S, Ag1 shares corners with 8 Ag (Ag–S–Ag 66 to 144°) and 4 Ra. Through its 4 S, Ag2 shares edges with 3 Ra and 2 Y, and corners with 8 Ag (Ag–S–Ag 66 to 150°) and 3 Ra. Through its 4 S, Ag3 shares edges with 2 Ag and 3 Ra, and corners with 10 Ag (Ag–S–Ag 72 to 150°), 2 Ra and 1 Y. Through its 7 S, Ra shares faces with 2 Ra, edges with 6 Ag, 2 Ra and 3 Y, and corners with 7 Ag and 2 Y. Through its 6 S, Y shares edges with 4 Ag, 6 Ra and 2 Y, and corners with 2 Ag and 4 Ra.", "The formation energy is relative to fcc Ag, bcc Ra, hcp Y (ferromagnetic in r²SCAN, unlike the real metal; the moments lower that metal by about 40 meV per Y atom) and orthorhombic S₈.", "The relaxed crystal is itself among the listed phases, one built by analogy with a form of Ba₂YAg₅S₆.", "No moments survive from a start with parallel spins.", "The band gap is direct, at Γ. The conduction bands are as low at the zone-boundary point k = (1, 0, −0.5), to within 0.01 eV. Here k is in the reciprocal axes of the conventional cell."]}, "run_times": {"relaxation_and_ground_state": ["The learned potential PET-MAD, first guess at the structure, which DFT may not use (14 atoms): 17 s on 4 vCPUs (Intel Xeon).", "r²SCAN single point, 3 runs (14 atoms): from 28 s (24 k-points) to 90 s (36 k-points, spin-polarised) on 4 vCPUs (Intel Xeon), summing to 3.2 min.", "r²SCAN relaxation (14 atoms, 36 k-points, 6 steps): 46 s on 16 vCPUs (Intel Xeon).", "r²SCAN single point with band energies (14 atoms, 36 k-points, bands at 62 k-points): 15 s on 16 vCPUs (Intel Xeon).", "r²SCAN single point with band energies (14 atoms, 36 k-points, bands at 16 k-points): 34 s on 4 vCPUs (Intel Xeon).", "r²SCAN+SOC single point with band energies (14 atoms, 24 k-points, bands at 10 k-points): 1.7 min on 16 vCPUs (Intel Xeon).", "Together these used 60 vCPU-minutes."]}}